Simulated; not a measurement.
{"formula": "CuZnP2O7", "space_group": "P2_1/c", "property": "relaxed structure and formation energy", "method": {"name": "r²SCAN+U (U = 3 eV on Cu)", "program": "dft", "known_error": "On oxides, oxysalts and halides of mono- and divalent Cu in our tests, each left out of the fit of its elements' energies, it missed measured formation enthalpies by 0.02 eV per atom on average. Its competing phases and elements may have used any of our builds. Put on one zero, their energies agreed within 0.13 meV per atom in nine of ten, but about one magnetic run in fifty ended in another state."}, "notes": ["A learned potential took the relaxation's first steps, and DFT finished it. No distortion of lower symmetry was looked for, except any that an order of spins or orbitals brings, so the crystal may be unstable against one.", "The hull is built from a list of measured and predicted phases of these elements, in the same method. Most of those were relaxed by a learned potential and then loosely by DFT, which in a few left the potential's cell as it was.", "The energies of the metals with a U, and of O₂, F₂ and Cl₂, each have a shift that is fitted to measured formation enthalpies.", "A label such as P1 counts that element's sites, in the structure's order.", "The formation energy is relative to Cu's fitted energy, hcp Zn, black P (measured enthalpies usually start from red P or else from white P, which lies higher) and O₂'s fitted energy.", "In our tests on ten oxides and oxychlorides of divalent Cu, the gap in r²SCAN with a U missed measured ones by 0.4 eV on average, and was from 1.0 too narrow to 0.4 too wide.", "r²SCAN+U can choose the wrong magnetic order, or give one to a crystal that really has none."], "caution": "Some of these results are doubtful; see the notes after them.", "structure": {"cell": {"a": 6.901, "b": 8.23, "c": 9.053, "beta": 111.91}, "sites": [["Cu", "4e", 0.2133, 0.0596, 0.3399], ["Zn", "4e", 0.2642, 0.0657, 0.8932], ["P", "4e", 0.0443, 0.7266, 0.9732], ["P", "4e", 0.447, 0.7333, 0.2623], ["O", "4e", 0.0014, 0.5881, 0.8527], ["O", "4e", 0.0673, 0.6105, 0.405], ["O", "4e", 0.1205, 0.235, 0.4508], ["O", "4e", 0.2566, 0.6714, 0.1091], ["O", "4e", 0.3696, 0.2413, 0.295], ["O", "4e", 0.3994, 0.605, 0.8166], ["O", "4e", 0.4808, 0.5981, 0.3842]], "relaxed_in": "r²SCAN+U (U = 3 eV on Cu)", "before_relaxation": {"source": "a calculated one from the Alexandria database", "space_group": "P2_1/c", "cell": {"a": 6.985, "b": 8.316, "c": 9.208, "beta": 110.66}, "sites": [["Cu", "4e", 0.2194, 0.0589, 0.3457], ["Zn", "4e", 0.2689, 0.0659, 0.9002], ["P", "4e", 0.0522, 0.728, 0.9788], ["P", "4e", 0.4477, 0.7349, 0.2634], ["O", "4e", 0.0128, 0.5897, 0.861], ["O", "4e", 0.0759, 0.6094, 0.4122], ["O", "4e", 0.1176, 0.2358, 0.4486], ["O", "4e", 0.258, 0.6745, 0.1159], ["O", "4e", 0.3696, 0.2434, 0.2956], ["O", "4e", 0.4054, 0.6035, 0.8206], ["O", "4e", 0.4816, 0.5989, 0.3829]]}}, "values": {"formation_energy_eV_per_atom": -2.103, "energy_above_hull_meV_per_atom": 0, "band_gap_eV": 2.43, "gap_is_direct": false, "least_direct_gap_eV": 2.53, "density_g_per_cm3": 4.22, "volume_Å3_per_atom": 10.84, "magnetic_order": "antiferromagnetic", "kind_of_order_is_decided_in_this_method": true, "net_moment_μB_per_formula_unit": 0.0, "dimensions_of_bonding": 3, "is_polar": false, "nearest_neighbours_Å": {"P–O": 1.5, "Cu–O": 1.93, "Zn–O": 2.02}, "neighbours": {"Cu": "5 O (4 at 1.93 to 2.00 and 1 at 2.37 Å)", "Zn": "6 O at 2.02 to 2.30 Å [ZnO₆ octahedron, uneven bonds, angles 76 to 112°]", "P1 and P2": "4 O at 1.50 to 1.60 Å", "O1, O3 and O5": "1 P at 1.53 to 1.54 Å, 1 Cu at 1.94 to 2.00 Å and 1 Zn at 2.08 to 2.30 Å", "O2": "1 P at 1.51 Å, 1 Zn at 2.02 Å (P–O–Zn 147°) and 1 Cu at 2.37 Å", "O4": "2 P at 1.59 and 1.60 Å (144° apart)", "O6": "1 P at 1.50 Å and 1 Cu at 1.93 Å (P–O–Cu 154°)", "O7": "1 P at 1.52 Å and 2 Zn at 2.04 and 2.14 Å"}, "shortest_distances_of_other_pairs_Å": {"Cu–Zn": 3.12, "Zn–Zn": 3.29}, "lowest_mixture_of_other_formulas": [{"formula": "Cu2P2O7", "space_group": "C2/c", "share_of_atoms": 0.5, "formation_energy_eV_per_atom": -1.918, "structure_is_from": "the Materials Project"}, {"formula": "Zn2P2O7", "space_group": "Pbcm", "share_of_atoms": 0.5, "formation_energy_eV_per_atom": -2.282, "structure_is_from": "the Materials Project"}], "energy_above_that_mixture_meV_per_atom": -3}, "notes_on_the_results": {"notes": ["Through its 5 O, Cu shares edges with 2 Zn, and corners with 5 P. Through its 6 O, Zn shares edges with 2 Cu and 1 Zn, and corners with 6 P. Through its 4 O, P1 shares corners with 3 Cu, 3 Zn and 1 P (P–O–P 144°). Through its 4 O, P2 shares corners with 2 Cu, 3 Zn and 1 P (P–O–P 144°).", "The Zn₂P₂O₇ in the mixture lies 3 meV per atom below a measured form, which is in space group C2/c (COD 2310787).", "Another structure of this formula, one from the Materials Project in space group P-1, lies 2 meV per atom above the crystal, which counts as a tie, and has nearly the same volume.", "Occupations of the d shells' natural orbitals, out of 1 for each spin, with U = 3 eV on Cu: Cu, majority 1.00 × 3, 0.99 × 2 and minority 1.00 × 3, 0.99, 0.27.", "The electrons with a U may settle in several states, and this is the lowest that a search found in this cell.", "The band gap is indirect, from the zone-boundary point k = (0.5, 0, 0) to the zone-boundary point k = (0, 0.5, 0). The least direct gap lies at the zone-boundary point k = (0.5, 0, 0). Here k is in the reciprocal axes of the conventional cell."]}, "run_times": {"relaxation_and_ground_state": ["The learned potential PET-MAD, first guess at the structure, which DFT may not use (44 atoms): 17 s on 4 vCPUs (AMD EPYC).", "r²SCAN+U single point, 23 runs (spin-polarised): from 9 s (44 atoms, 24 k-points) to 3.0 min (44 atoms, 90 k-points) on 16 vCPUs, summing to 14 min.", "r²SCAN+U single point (44 atoms, 16 k-points, light settings): 12 s on 4 vCPUs (AMD EPYC).", "r²SCAN+U search for the lowest filling of the orbitals, 2 runs (44 atoms, 6 k-points, spin-polarised, light settings): 30 s to 14 min each on 4 vCPUs.", "r²SCAN+U relaxation (44 atoms, 24 k-points, spin-polarised, 7 steps): 69 s on 16 vCPUs (Intel Xeon).", "r²SCAN+U single point with band energies, 3 runs (44 atoms, 90 k-points, spin-polarised): from 2.1 min (bands at 108 k-points) to 3.4 min (bands at 44 k-points) on 16 vCPUs (Intel Xeon), summing to 8.0 min.", "Together these used 7.2 vCPU-hours."]}}